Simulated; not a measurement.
{"formula": "Ca2BiVO6", "space_group": "Cmc2_1", "property": "point defect", "of": {"defect": "Pb on Bi's site"}, "method": {"name": "HSE06 supercell at one k-point, with the atoms held where r²SCAN left them after a search in PBEsol, and corrected for its size", "program": "VASP 6.6.1, with our DFT code for the band gap and the permittivities, and pydefect 0.10.1 for the correction", "known_error": "Only two deep acceptors' levels were checked, which were 0.06 and 0.13 eV deeper than measured; it binds localised holes less deeply than our study in r²SCAN, by up to 2 eV in the widest gaps."}, "notes": ["Charges from +1 to −1 were calculated, in a supercell of 80 atoms whose images lie 10.5 Å apart. There, at one mean-value k-point, away from Γ, VASP relaxed nine defect structures with PBEsol, and then, with r²SCAN, the best at each charge that the defect held. A relaxation stops, often at its first step in the second functional, once it is predicted to gain under 4 meV more in the first or 8 meV in the second, and that gain is counted. One that runs out of steps may have up to 50 meV left. The size correction (after Kumagai and Oba) uses a static permittivity of 9.9 to 15.7 by axis.", "VASP then ran HSE06 on four of the defect's structures and on the perfect cell, with the atoms held. Those are the states that were stable in r²SCAN or might become so, and the hybrid hasn't tested any other charge. The valence-band top is the perfect cell's highest level, moved by r²SCAN's step from its k-point to the true top, and the gap of 4.2 eV is HSE06's by our DFT code. These values leave out spin–orbit coupling, which hardly changes the ground state's gap.", "Spin–orbit coupling is left out, and could move a level in the 6p shell of Pb by half an eV or more, though hardly one in its 6s shell.", "Only the nearest neighbours are listed, so longer bonds may be left out.", "In such a compound of Bi and V, HSE06's gap may be too wide as well as too narrow, and the levels' depths err with it."], "caution": "Some of these results are doubtful; see the notes after them.", "structure": {"cell": {"a": 8.877, "b": 11.937, "c": 5.545}, "sites": [["Ca", "8b", 0.1965, 0.1064, 0], ["Bi", "4a", 0, 0.4099, 0.0139], ["V", "4a", 0, 0.1836, 0.4523], ["O", "4a", 0, 0.0534, 0.3216], ["O", "4a", 0, 0.1825, 0.7621], ["O", "8b", 0.1525, 0.496, 0.7532], ["O", "8b", 0.1559, 0.2475, 0.3343]], "relaxed_in": "r²SCAN", "starting_structure": "a calculated one from the Materials Project"}, "values": {"host_band_gap_eV": 4.2, "stable_charges": [1, 0, -1], "transition_levels": [{"charges": "+1/0", "above_valence_band_eV": 0.96, "below_conduction_band_eV": 3.24}, {"charges": "0/-1", "above_valence_band_eV": 1.23, "below_conduction_band_eV": 2.97}]}, "ground_state": {"method": "r²SCAN", "program": "our DFT code", "energy_above_hull_meV_per_atom": 0, "magnetic_order": "none"}, "notes_on_the_results": {"notes": ["As the Fermi level rises through the gap, the defect's charge goes from +1 to 0, then −1. (+1/0) lies 0.96 eV above the valence-band top and 3.24 eV below the conduction-band bottom. (0/−1) lies 1.23 eV above the valence-band top and 2.97 eV below the conduction-band bottom.", "Counting from the valence-band top, the study from r²SCAN's energies, in the same gap, has (+1/0) unsettled at 0.62 eV; (0/−1) at 1.50 eV. That study's energy at a charge of 0 isn't plain r²SCAN's, whose self-interaction tends to spread a carrier. The trapped hole's energy is taken from its orbital, as calculated in the same structure without that carrier.", "At a charge of −1, it has 4 O at 2.37 Å, where Bi had 4 O at 2.20 to 2.23 Å. At a charge of 0, with one unpaired electron and 88% of the atoms' spin on one Pb and four O, it has 4 O at 2.24 Å, where Bi had 4 O at 2.20 to 2.23 Å. At a charge of +1, it has 5 O at 2.13 to 2.30 Å, where Bi had 4 O at 2.20 to 2.23 Å.", "With self-interaction taken out, the study in r²SCAN traps a hole 1.50 eV from the valence-band top, at a charge of 0. Methods can differ by half an eV or more on such a carrier, even on one structure.", "The remaining notes are on the crystal's structure and ground state.", "Without spin–orbit coupling, a wide gap in r²SCAN of an oxide of Bi is typically within about 10% of the measured edge of absorption."]}, "run_times": {"this_property": ["Our DFT code, r²SCAN single point (20 atoms, 36 k-points): 10 s on 4 vCPUs (AMD EPYC 9R45).", "Our DFT code, HSE06 single point with band energies (20 atoms, 36 k-points, bands at 4 k-points): 1.8 min on 16 vCPUs (AMD EPYC).", "Our DFT code, r²SCAN single point with band energies (20 atoms, 64 k-points, bands at 4 k-points): 21 s on 4 vCPUs (Intel Xeon 6975P-C).", "Our DFT code, r²SCAN DFPT Γ-point phonons, permittivity and Born charges with their ground state (20 atoms, 36 k-points, further k-points of its own for the field's response): 6 s on one H100 GPU.", "pydefect, finite-size charge corrections, 17 runs: 2 to 4 s each on 4 vCPUs, summing to 48 s.", "Its runs, timed or not, include those on the perfect crystal, and the semilocal search for the defect's structures."]}}